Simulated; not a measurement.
{"formula": "C14H20O4", "space_group": "P-1", "property": "Bader charges", "method": {"name": "r²SCAN+rVV10, with Bader's analysis of the density", "program": "our DFT code", "known_error": "In our tests on over 100 crystals, our DFT code's and VASP's mean charges of an element differed by 0.01 e in the median, and by about 0.3 e at most, in perchlorates, where our DFT code's match a calculation with all the electrons."}, "notes": ["Sites are numbered by element in the order of the structure's list, and are given only where an element's atoms differ by 0.05 e or more.", "A Bader charge is not an oxidation state: in a salt it's usually smaller, and in an alloy it also counts how the atoms share the space.", "Our own script averages the atoms' charges, and gives any maximum of the density on a bond between two like atoms of a non-metal or metalloid to those atoms.", "The remaining notes are on the crystal's structure and ground state.", "In a crystal of molecules, the gap in r²SCAN+rVV10 was typically 35 to 45% narrower than by G₀W₀ in our tests."], "values": {"mean_charges_e": {"C": 0.24, "H": 0.07, "O": -1.18}, "charges_of_unlike_sites_e": {"C1": 0.05, "C2": 0.0, "C3": 0.54, "C4": 0.01, "C5": 0.58, "C6": 0.0, "C7": 0.05, "C8": 0.0, "C9": 0.39, "C10": 0.05, "C11": -0.01, "C12": 1.63, "C13": 0.05, "C14": 0.0, "H1": 0.63, "H2": -0.02, "H3": 0.04, "H4": -0.02, "H5": -0.01, "H6": -0.01, "H7": 0.02, "H8": -0.01, "H9": 0.01, "H10": 0.64, "H11": -0.01, "H12": 0.11, "H13": -0.01, "H14": 0.0, "H15": 0.08, "H16": -0.02, "H17": -0.01, "H18": -0.01, "H19": -0.02, "H20": 0.01, "O1": -1.17, "O2": -1.19, "O3": -1.13, "O4": -1.24}, "mean_basin_volumes_Å3": {"C": 7.0, "H": 5.9, "O": 15.8}}, "structure": {"cell": {"a": 6.252, "b": 6.316, "c": 16.377, "alpha": 92.85, "beta": 96.32, "gamma": 118.29}, "sites": [["C", "2i", 0.005, 0.0577, 0.3699], ["C", "2i", 0.033, 0.9515, 0.7246], ["C", "2i", 0.0959, 0.2962, 0.1135], ["C", "2i", 0.1018, 0.8854, 0.3955], ["C", "2i", 0.1641, 0.1035, 0.1462], ["C", "2i", 0.1904, 0.3164, 0.4076], ["C", "2i", 0.2119, 0.1239, 0.2425], ["C", "2i", 0.3071, 0.9496, 0.2697], ["C", "2i", 0.3385, 0.4981, 0.096], ["C", "2i", 0.3462, 0.9609, 0.3641], ["C", "2i", 0.3996, 0.3817, 0.282], ["C", "2i", 0.4012, 0.1701, 0.1097], ["C", "2i", 0.4358, 0.3914, 0.3766], ["C", "2i", 0.4676, 0.7808, 0.5978], ["H", "2i", 0.0052, 0.1696, 0.9397], ["H", "2i", 0.032, 0.3006, 0.6305], ["H", "2i", 0.0194, 0.3627, 0.1588], ["H", "2i", 0.1058, 0.8302, 0.7421], ["H", "2i", 0.1212, 0.4408, 0.3906], ["H", "2i", 0.1261, 0.8893, 0.463], ["H", "2i", 0.168, 0.1337, 0.7532], ["H", "2i", 0.1713, 0.9972, 0.6083], ["H", "2i", 0.1728, 0.766, 0.2418], ["H", "2i", 0.238, 0.8711, 0.9466], ["H", "2i", 0.2164, 0.3278, 0.4752], ["H", "2i", 0.3161, 0.5718, 0.0392], ["H", "2i", 0.2903, 0.7257, 0.6188], ["H", "2i", 0.3366, 0.5105, 0.2649], ["H", "2i", 0.4356, 0.6449, 0.146], ["H", "2i", 0.4159, 0.837, 0.3815], ["H", "2i", 0.4368, 0.7719, 0.5301], ["H", "2i", 0.4236, 0.5609, 0.7402], ["H", "2i", 0.4313, 0.423, 0.5969], ["H", "2i", 0.4792, 0.9952, 0.2464], ["O", "2i", 0.0139, 0.1356, 0.8815], ["O", "2i", 0.0715, 0.7974, 0.961], ["O", "2i", 0.4935, 0.3879, 0.0842], ["O", "2i", 0.5018, 0.9557, 0.8981]], "relaxed_in": "r²SCAN+rVV10", "starting_structure": "a measured one from the Crystallography Open Database"}, "ground_state": {"method": "r²SCAN+rVV10", "program": "our DFT code", "energy_above_hull_meV_per_atom": 126, "magnetic_order": "none"}, "run_times": {"this_property": ["Our DFT code, r²SCAN+rVV10 single point with Bader charges (76 atoms, 72 k-points): 52 s on 16 vCPUs (Intel Xeon)."]}}